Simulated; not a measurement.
{"series": "A free film of polar orthorhombic (Pca2₁) HfO2 with (001) faces, 6 layers of cations thick, in a 1×2 cell, at its crystal's own lattice, with n × (F⁻ added on the polarisation's positive face and O replaced by F on its negative one) in the cell", "what_changes": "the number n", "about": "These values are gathered from the members' own records, and the series may have further members that aren't given here. A pair of members is compared in the methods that have both. The methods disagree on it if two put it in opposite orders, each by more than any stated margin, and it's otherwise too close to tell if one is within that margin. Signs are counted likewise. A percentage is null where the mean size is within the margin. Agreement between methods doesn't show that they're right.", "quantities": [{"quantity": "the film's energy over the compound's usual crystal, against free HF and H2O at 0 K, in meV per cation", "methods_and_checks": ["Single points, in VASP unless another code is named, on r²SCAN+rVV10 structures that the learned potential PET-MAD searched, at 0 K with static nuclei. One-shot HSE06 is HSE06's energy and levels on r²SCAN+rVV10's orbitals, without self-consistency. It hasn't been checked against measurements. A search with twice the effort, from another seed, found a lower form, by over 0.02 J/m², in 3 of 34 films with an ending or moved ions that keep their phase. The largest gain was 0.09 J/m², or 8% of their mean surface energy. The records give the forms so found, but a film with no such start may have missed as much."], "members": [{"member": "n = 1", "note": "Its faces have over 11 μC/cm² of uncancelled charge.", "r²SCAN+rVV10": 538.0, "r²SCAN": 481.2, "PBEsol": 456.6, "LDA": 506.1, "one-shot HSE06": 452.5, "HSE06": 451.4}, {"member": "n = 3", "note": "A film that we count as having left this phase is 0.03 J/m² lower in r²SCAN+rVV10. Its faces have over 11 μC/cm² of uncancelled charge. It seems to have split into two opposed polar domains, so no shift is given.", "r²SCAN+rVV10": 250.1, "r²SCAN": 204.8, "PBEsol": 208.4, "LDA": 229.0, "one-shot HSE06": 203.2, "HSE06": 203.2}], "agreement": {"margin": 3.0, "all methods": {"on_each_member's_sign": {"agree": 2, "disagree": 0}, "on_each_pair's_order": {"agree": 1, "disagree": 0}}, "r²SCAN against r²SCAN+rVV10": {"on_each_member's_sign": {"agree": 2, "disagree": 0}, "on_each_pair's_order": {"agree": 1, "disagree": 0}, "mean_difference": -51.0, "mean_absolute_difference_as_percent_of_the_mean_size": 13.0, "mean_absolute_difference_in_changes_between_members_as_percent_of_their_mean_size": 4.0}, "PBEsol against r²SCAN+rVV10": {"on_each_member's_sign": {"agree": 2, "disagree": 0}, "on_each_pair's_order": {"agree": 1, "disagree": 0}, "mean_difference": -61.5, "mean_absolute_difference_as_percent_of_the_mean_size": 15.6, "mean_absolute_difference_in_changes_between_members_as_percent_of_their_mean_size": 13.8}, "LDA against r²SCAN+rVV10": {"on_each_member's_sign": {"agree": 2, "disagree": 0}, "on_each_pair's_order": {"agree": 1, "disagree": 0}, "mean_difference": -26.5, "mean_absolute_difference_as_percent_of_the_mean_size": 6.7, "mean_absolute_difference_in_changes_between_members_as_percent_of_their_mean_size": 3.8}, "one-shot HSE06 against r²SCAN+rVV10": {"on_each_member's_sign": {"agree": 2, "disagree": 0}, "on_each_pair's_order": {"agree": 1, "disagree": 0}, "mean_difference": -66.2, "mean_absolute_difference_as_percent_of_the_mean_size": 16.8, "mean_absolute_difference_in_changes_between_members_as_percent_of_their_mean_size": 13.4}, "HSE06 against r²SCAN+rVV10": {"on_each_member's_sign": {"agree": 2, "disagree": 0}, "on_each_pair's_order": {"agree": 1, "disagree": 0}, "mean_difference": -66.8, "mean_absolute_difference_as_percent_of_the_mean_size": 16.9, "mean_absolute_difference_in_changes_between_members_as_percent_of_their_mean_size": 13.8}}}, {"quantity": "the film's gap, in eV", "methods_and_checks": ["Single points, in VASP unless another code is named, on r²SCAN+rVV10 structures that the learned potential PET-MAD searched, at 0 K with static nuclei. One-shot HSE06 is HSE06's energy and levels on r²SCAN+rVV10's orbitals, without self-consistency. The crystals' ionisation energies in HSE06, one-shot or self-consistent, against 9 from photoemission on oxides and GaN: 7% off on average (our mark is 10%), and 3 are too large in size; the changes between them are 71% off (mark 50%), and 24 of 27 go the right way. This missed our marks. A search with twice the effort, from another seed, found a lower form, by over 0.02 J/m², in 3 of 34 films with an ending or moved ions that keep their phase. The largest gain was 0.09 J/m², or 8% of their mean surface energy. The records give the forms so found, but a film with no such start may have missed as much. One-shot gaps are wider than self-consistent ones by 10% in TiO2, 32% in CeO2, and within 5% of them in our other compounds that had both."], "members": [{"member": "n = 1", "note": "Its faces have over 11 μC/cm² of uncancelled charge.", "r²SCAN+rVV10": 4.31, "one-shot HSE06": 5.48, "HSE06": 5.31}, {"member": "n = 3", "note": "A film that we count as having left this phase is 0.03 J/m² lower in r²SCAN+rVV10. Its faces have over 11 μC/cm² of uncancelled charge. It seems to have split into two opposed polar domains, so no shift is given.", "r²SCAN+rVV10": 4.51, "one-shot HSE06": 5.7, "HSE06": 5.57}], "agreement": {"margin": 0.05, "all methods": {"on_each_member's_sign": {"agree": 2, "disagree": 0}, "on_each_pair's_order": {"agree": 1, "disagree": 0}}, "one-shot HSE06 against r²SCAN+rVV10": {"on_each_member's_sign": {"agree": 2, "disagree": 0}, "on_each_pair's_order": {"agree": 1, "disagree": 0}, "mean_difference": 1.18, "mean_absolute_difference_as_percent_of_the_mean_size": 26.8, "mean_absolute_difference_in_changes_between_members_as_percent_of_their_mean_size": 10.0}, "HSE06 against r²SCAN+rVV10": {"on_each_member's_sign": {"agree": 2, "disagree": 0}, "on_each_pair's_order": {"agree": 1, "disagree": 0}, "mean_difference": 1.03, "mean_absolute_difference_as_percent_of_the_mean_size": 23.4, "mean_absolute_difference_in_changes_between_members_as_percent_of_their_mean_size": 30.0}}}, {"quantity": "the vacuum's level beside the polarisation's negative face, over that beside its positive one, in eV", "methods_and_checks": ["Single points, in VASP unless another code is named, on r²SCAN+rVV10 structures that the learned potential PET-MAD searched, at 0 K with static nuclei. One-shot HSE06 is HSE06's energy and levels on r²SCAN+rVV10's orbitals, without self-consistency. It hasn't been checked against measurements. A search with twice the effort, from another seed, found a lower form, by over 0.02 J/m², in 3 of 34 films with an ending or moved ions that keep their phase. The largest gain was 0.09 J/m², or 8% of their mean surface energy. The records give the forms so found, but a film with no such start may have missed as much."], "members": [{"member": "n = 1", "note": "Its faces have over 11 μC/cm² of uncancelled charge.", "r²SCAN+rVV10": -0.44, "r²SCAN": -0.44, "PBEsol": -0.4, "LDA": -0.39}, {"member": "n = 3", "note": "A film that we count as having left this phase is 0.03 J/m² lower in r²SCAN+rVV10. Its faces have over 11 μC/cm² of uncancelled charge. It seems to have split into two opposed polar domains, so no shift is given.", "r²SCAN+rVV10": 0.14, "r²SCAN": 0.14, "PBEsol": 0.15, "LDA": 0.16}], "agreement": {"margin": 0.05, "all methods": {"on_each_member's_sign": {"agree": 2, "disagree": 0}, "on_each_pair's_order": {"agree": 1, "disagree": 0}}, "r²SCAN against r²SCAN+rVV10": {"on_each_member's_sign": {"agree": 2, "disagree": 0}, "on_each_pair's_order": {"agree": 1, "disagree": 0}, "mean_difference": 0.0, "mean_absolute_difference_as_percent_of_the_mean_size": 0.0, "mean_absolute_difference_in_changes_between_members_as_percent_of_their_mean_size": 0.0}, "PBEsol against r²SCAN+rVV10": {"on_each_member's_sign": {"agree": 2, "disagree": 0}, "on_each_pair's_order": {"agree": 1, "disagree": 0}, "mean_difference": 0.025, "mean_absolute_difference_as_percent_of_the_mean_size": 8.6, "mean_absolute_difference_in_changes_between_members_as_percent_of_their_mean_size": 5.2}, "LDA against r²SCAN+rVV10": {"on_each_member's_sign": {"agree": 2, "disagree": 0}, "on_each_pair's_order": {"agree": 1, "disagree": 0}, "mean_difference": 0.035, "mean_absolute_difference_as_percent_of_the_mean_size": 12.1, "mean_absolute_difference_in_changes_between_members_as_percent_of_their_mean_size": 5.2}}}]}